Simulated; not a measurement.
{"formula": "Rb2Na3CuAs2", "space_group": "P6_3/mmc", "property": "Bader charges", "method": {"name": "r²SCAN+rVV10, with Bader's analysis of the density", "program": "our DFT code", "known_error": "In our tests on over 100 crystals, our DFT code's and VASP's mean charges of an element differed by 0.01 e in the median, and by about 0.3 e at most, in perchlorates, where our DFT code's match a calculation with all the electrons."}, "notes": ["A Bader charge is not an oxidation state: in a salt it's usually smaller, and in an alloy it also counts how the atoms share the space.", "Our own script averages the atoms' charges, and gives any maximum of the density on a bond between two like atoms of a non-metal or metalloid to those atoms."], "caution": "The crystal's structure or ground state is in some doubt; see the notes after the results.", "values": {"mean_charges_e": {"Rb": 0.69, "Na": 0.79, "Cu": -0.45, "As": -1.65}, "mean_basin_volumes_Å3": {"Rb": 31.2, "Na": 11.9, "Cu": 29.9, "As": 50.8}}, "structure": {"cell": {"a": 5.208, "c": 19.663}, "sites": [["Rb", "4f", "1/3", "2/3", 0.0521], ["Na", "2c", "1/3", "2/3", 0.25], ["Na", "4e", 0, 0, 0.1609], ["Cu", "2d", "1/3", "2/3", 0.75], ["As", "4f", "1/3", "2/3", 0.6349]], "relaxed_in": "r²SCAN+rVV10", "starting_structure": "a calculated one, made by putting other elements into a structure from the Materials Project or the Crystallography Open Database and relaxing it with the learned potential PET-OMat"}, "ground_state": {"method": "r²SCAN+rVV10", "program": "our DFT code", "energy_above_hull_meV_per_atom": 40, "magnetic_order": "none"}, "notes_on_the_results": {"notes": ["The remaining notes are on the crystal's structure and ground state.", "At its size, the gap in r²SCAN+rVV10 is typically 20 to 40% too narrow, by our tests, and can be under half the real one."]}, "run_times": {"this_property": ["Our DFT code, r²SCAN+rVV10 single point with Bader charges (16 atoms, 98 k-points): 1.7 min on 4 vCPUs (Intel Xeon)."]}}